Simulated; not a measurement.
{"formula": "Sc2HfRh3Si3", "space_group": "Amm2", "property": "optical response and colour of a metal", "method": {"name": "r²SCAN", "program": "dft", "known_error": "In our tests on 21 metals, its reflectance near 633 nm missed the measured one by 4 percentage points in the median, but by 19 to 28 in copper, TiN and AuAl₂, and in an earlier test by 38 in VN."}, "notes": ["The spectrum is that of independent particles, without local fields or spin–orbit coupling. The free electrons' damping isn't calculated, but taken as 0.1 eV. The transitions between bands are smeared by 0.1 eV, and their lifetimes, which would smooth peaks and dips, are left out.", "A reflectance is a flat surface's at normal incidence, and the colour is that of its mirror reflection in daylight. They and ε are means over polarisations. The film is free-standing and has that mean ε, and the sunlight is AM1.5G. The sphere is far smaller than the wavelength, and a value for a range is a mean over photon energy. The dip is the lowest clear local minimum from 390 to 750 nm, and its place is only rough.", "The lowest plasmon is taken as the first energy at which ε₁ rises through zero with an ε₂ under 2, or under 5 if that zero is sharp. The strongest peak of energy loss can lie far higher. Over 8 eV ε₁ often grazes zero, so the plasmon can be many eV wide, and another zero could have counted. Its energy hasn't been tested against measurement."], "values": {"unscreened_plasma_energy_of_free_electrons_eV": 3.93, "least_unscreened_plasma_energy_over_polarisations_eV": 1.78, "polarisation_of_plasmon_and_onset": "along a", "lowest_plasmon_eV": 18.25, "interband_onset_eV": null, "reflectance_percent": {"450 nm": 47, "550 nm": 46, "633 nm": 47, "650 nm": 48}, "permittivity_at_633_nm": {"ε1": 5.1, "ε2": 16}, "dip_in_reflectance": {"wavelength_nm": 490, "reflectance_percent": 45}, "interband_ε2": {"0.5 eV": 23, "0.75 eV": 21, "1 eV": 24, "1.25 eV": 23, "1.5 eV": 23, "2 eV": 15, "3 eV": 19, "5 eV": 8.6}, "colour_CIELAB": {"L*": 74, "a*": 2, "b*": -1, "C*": 2}, "sunlight_absorbed_by_an_opaque_piece_percent": 46, "daylight_through_a_10_nm_film_percent": 28, "width_of_hyperbolic_range_eV": 0.46, "absorption_of_a_small_sphere_in_water_um2_per_um3": {"400 to 700 nm": 13, "700 to 1350 nm": 5.6}, "mean_interband_ε2_from_800_to_2500_nm": 23}, "structure": {"cell": {"a": 3.823, "b": 11.282, "c": 6.534}, "sites": [["Sc", "4d", 0, 0.2113, 0], ["Hf", "2a", 0, 0, 0.364], ["Rh", "2b", 0.5, 0, 0.0345], ["Rh", "4e", 0.5, 0.1218, 0.6641], ["Si", "2a", 0, 0, 0.7881], ["Si", "4e", 0.5, 0.1674, 0.2885]], "relaxed_in": "r²SCAN", "starting_structure": "a calculated one from the Open Quantum Materials Database"}, "ground_state": {"method": "r²SCAN", "program": "dft", "energy_above_hull_meV_per_atom": 29, "magnetic_order": "none"}, "notes_on_the_results": {"notes": ["The free electrons' plasma energy is 3.93 eV (6.2 along a, 1.8 along b and 2.1 along c). The plasmon is given for light polarised along a, where the crystal conducts best. That polarisation's ε₁ first rises through zero at 2.37 eV, but with an ε₂ of 8.8 that is too damped to count as a plasmon. The lowest zero that is sharp, or has little loss, is the plasmon at 18.25 eV.", "Up to 8 eV, the mean ε₂ of the transitions between bands has a local peak of 20 at 2.9 eV. For light polarised along a, the ε₂ of the transitions between bands is already over 1 at 0.3 eV, the lowest energy that is looked at, so no onset is given. A clear window, in which it stays under 1 just above the plasmon, is looked for only where the plasmon lies under 5 eV.", "At 633 nm, by axis, ε is −2.3 + 14i along a, 9.3 + 16i along b and 8.3 + 17i along c. Depending on the polarisation, it reflects 51% along a, 45% along b and 46% along c, a contrast of 7 points by the unrounded values.", "The absorption of a small sphere of it in water has no strong, clear peak between 0.5 and 5 eV, but rises to 53 μm² per μm³ by 5 eV. The sphere's plasmon needs ε₁ near −3.5 and a small ε₂.", "From 0.56 eV to 1.02 eV the crystal is hyperbolic: ε₁ is negative for one polarisation and positive for another, and in both larger in size than ε₂. The loss matters least at 0.80 eV, where ε is −53 + 29i along a, 26 + 19i along b and 25 + 25i along c. Its lower end is set by the positive ε₁, and just beyond it ε is 19 + 19i along b. Its upper end is set by the positive ε₁, and just beyond it ε is 26 + 26i along b."]}, "run_times": {"this_property": ["r²SCAN single point with independent-particle optics (9 atoms, 420 k-points, 210-point k-mesh for the optics, 131 bands, k·p interpolation between the k-points): 91 s on 4 vCPUs (AMD EPYC)."]}}